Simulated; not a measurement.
{"formula": "LiClO2", "space_group": "P4_2/ncm", "property": "Bader charges", "method": {"name": "r²SCAN+rVV10, with Bader's analysis of the density", "program": "our DFT code", "known_error": "In our tests on over 100 crystals, our DFT code's and VASP's mean charges of an element differed by 0.01 e in the median, and by about 0.3 e at most, in perchlorates, where our DFT code's match a calculation with all the electrons."}, "notes": ["A Bader charge is not an oxidation state: in a salt it's usually smaller, and in an alloy it also counts how the atoms share the space.", "Our own script averages the atoms' charges, and gives any maximum of the density on a bond between two like atoms of a non-metal or metalloid to those atoms.", "The remaining notes are on the crystal's structure and ground state.", "The gap in r²SCAN+rVV10 is typically 20 to 30% too narrow, by our tests."], "values": {"mean_charges_e": {"Li": 0.9, "Cl": 0.99, "O": -0.94}, "mean_basin_volumes_Å3": {"Li": 3.1, "Cl": 19.2, "O": 16.2}}, "structure": {"origin_choice": 2, "cell": {"a": 4.737, "c": 9.741}, "sites": [["Li", "4b", 0.75, 0.25, 0.75], ["Cl", "4e", 0.25, 0.25, 0.0624], ["O", "8i", 0.0575, 0.0575, 0.1564]], "relaxed_in": "r²SCAN+rVV10", "starting_structure": "a measured one from the Crystallography Open Database"}, "ground_state": {"method": "r²SCAN+rVV10", "program": "our DFT code", "energy_above_hull_meV_per_atom": 251, "magnetic_order": "none"}, "run_times": {"this_property": ["Our DFT code, r²SCAN+rVV10 single point with Bader charges (16 atoms, 192 k-points): 11 s on 4 vCPUs (AMD EPYC)."]}}